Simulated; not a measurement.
{"formula": "V5Sb(PO4)6", "space_group": "P1", "property": "Bader charges", "method": {"name": "r²SCAN+U (U = 1 eV on V), with Bader's analysis of the density", "program": "our DFT code", "known_error": "In our tests on over 100 crystals, our DFT code's and VASP's mean charges of an element differed by 0.01 e in the median, and by about 0.3 e at most, in perchlorates, where our DFT code's match a calculation with all the electrons."}, "notes": ["Sites are numbered by element in the order of the structure's list, and are given only where an element's atoms differ by 0.05 e or more.", "A Bader charge is not an oxidation state: in a salt it's usually smaller, and in an alloy it also counts how the atoms share the space.", "Our own script averages the atoms' charges, and gives any maximum of the density on a bond between two like atoms of a non-metal or metalloid to those atoms.", "The values leave out spin–orbit coupling.", "The remaining notes are on the crystal's structure and ground state.", "In our tests on oxides, the gap in r²SCAN with a U missed measured ones by 0.5 eV on average, and was about as often too wide as too narrow.", "r²SCAN+U can choose the wrong magnetic order, or give one to a crystal that really has none.", "With a U, an order of the d orbitals can distort a crystal far more than it really does."], "caution": "The crystal's structure or ground state is in some doubt; see the notes after the results.", "structure": {"cell": {"a": 8.236, "b": 8.332, "c": 8.354, "alpha": 62.74, "beta": 63.36, "gamma": 63.35}, "sites": [["V", "1a", 0, 0, 0], ["V", "1a", 0.1472, 0.1418, 0.1427], ["V", "1a", 0.3536, 0.3555, 0.3591], ["V", "1a", 0.5052, 0.5048, 0.5008], ["V", "1a", 0.6532, 0.6502, 0.6493], ["Sb", "1a", 0.8454, 0.8423, 0.8432], ["P", "1a", 0.0745, 0.4448, 0.7541], ["P", "1a", 0.2556, 0.9506, 0.5482], ["P", "1a", 0.4434, 0.753, 0.0707], ["P", "1a", 0.5487, 0.2572, 0.9524], ["P", "1a", 0.7553, 0.0719, 0.4423], ["P", "1a", 0.9503, 0.5459, 0.254], ["O", "1a", 0.0689, 0.2448, 0.9032], ["O", "1a", 0.0818, 0.5739, 0.8296], ["O", "1a", 0.0956, 0.9386, 0.7464], ["O", "1a", 0.1064, 0.5014, 0.3303], ["O", "1a", 0.1946, 0.9825, 0.387], ["O", "1a", 0.2397, 0.9006, 0.0669], ["O", "1a", 0.2703, 0.4181, 0.5956], ["O", "1a", 0.3245, 0.1092, 0.509], ["O", "1a", 0.3912, 0.1909, 0.9798], ["O", "1a", 0.4122, 0.7539, 0.5732], ["O", "1a", 0.414, 0.5933, 0.2654], ["O", "1a", 0.5044, 0.3246, 0.1101], ["O", "1a", 0.5243, 0.6876, 0.9021], ["O", "1a", 0.5682, 0.8332, 0.082], ["O", "1a", 0.5756, 0.4124, 0.7538], ["O", "1a", 0.5951, 0.2654, 0.4163], ["O", "1a", 0.6876, 0.9018, 0.5183], ["O", "1a", 0.7509, 0.0976, 0.9414], ["O", "1a", 0.7508, 0.572, 0.4081], ["O", "1a", 0.8349, 0.0759, 0.5714], ["O", "1a", 0.9045, 0.0703, 0.2433], ["O", "1a", 0.9051, 0.5222, 0.6838], ["O", "1a", 0.9434, 0.7465, 0.0952], ["O", "1a", 0.981, 0.3901, 0.1898]], "relaxed_in": "r²SCAN+U (U = 1 eV on V)", "starting_structure": "a calculated one from the Materials Project"}, "values": {"mean_charges_e": {"V": 2.06, "Sb": 2.12, "P": 3.89, "O": -1.49}, "charges_of_unlike_sites_e": {"V1": 2.06, "V2": 2.06, "V3": 2.13, "V4": 1.97, "V5": 2.08, "O1": -1.48, "O2": -1.51, "O3": -1.48, "O4": -1.48, "O5": -1.5, "O6": -1.46, "O7": -1.46, "O8": -1.49, "O9": -1.49, "O10": -1.49, "O11": -1.47, "O12": -1.51, "O13": -1.53, "O14": -1.51, "O15": -1.49, "O16": -1.47, "O17": -1.51, "O18": -1.46, "O19": -1.48, "O20": -1.51, "O21": -1.48, "O22": -1.51, "O23": -1.47, "O24": -1.52}, "mean_basin_volumes_Å3": {"V": 8.5, "Sb": 16.1, "P": 2.8, "O": 14.7}}, "ground_state": {"method": "r²SCAN+U", "program": "our DFT code", "energy_above_hull_meV_per_atom": 92, "magnetic_order": "ferrimagnetic", "kind_of_order_is_decided_in_this_method": false}, "notes_on_the_results": {"notes": ["The remaining notes are on the crystal's structure and ground state.", "The crystal's relaxation began in space group R3 with 36 atoms in the primitive cell, and didn't keep that symmetry.", "The magnetic order is undecided, since the lowest states are too close to rank with confidence."]}, "run_times": {"this_property": ["Our DFT code, r²SCAN+U single point with Bader charges (36 atoms, 120 k-points, spin-polarised): 5.0 min on 16 vCPUs (Intel Xeon)."]}}